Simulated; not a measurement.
{"formula": "Ru2ZrGe", "space_group": "Fm-3m", "property": "Bader charges", "method": {"name": "r²SCAN, with Bader's analysis of the density", "program": "our DFT code", "known_error": "In our tests on over 100 crystals, our DFT code's and VASP's mean charges of an element differed by 0.01 e in the median, and by about 0.3 e at most, in perchlorates, where our DFT code's match a calculation with all the electrons."}, "notes": ["A Bader charge is not an oxidation state: in a salt it's usually smaller, and in an alloy it also counts how the atoms share the space.", "Our own script averages the atoms' charges, and gives any maximum of the density on a bond between two like atoms of a non-metal or metalloid to those atoms.", "The remaining notes are on the crystal's structure and ground state.", "In an intermetallic compound, boride, carbide or silicide of a transition metal, the gap in r²SCAN can be too wide as well as too narrow."], "values": {"mean_charges_e": {"Ru": -0.79, "Zr": 1.59, "Ge": -0.02}, "mean_basin_volumes_Å3": {"Ru": 17.3, "Zr": 11.8, "Ge": 14.4}}, "structure": {"cell": {"a": 6.245}, "sites": [["Ru", "8c", 0.25, 0.25, 0.25], ["Zr", "4a", 0, 0, 0], ["Ge", "4b", 0.5, 0.5, 0.5]], "relaxed_in": "r²SCAN", "starting_structure": "a calculated one from the Materials Project"}, "ground_state": {"method": "r²SCAN", "program": "our DFT code", "energy_above_hull_meV_per_atom": 0, "magnetic_order": "none"}, "run_times": {"this_property": ["Our DFT code, r²SCAN single point with Bader charges (4 atoms, 9×9×9 k-mesh): 6 s on 4 vCPUs (AMD EPYC)."]}}